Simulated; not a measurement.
{"formula": "ScMg2Zn3", "space_group": "P-3m1", "property": "Bader charges", "method": {"name": "r²SCAN, with Bader's analysis of the density", "program": "our DFT code", "known_error": "In our tests on over 100 crystals, our DFT code's and VASP's mean charges of an element differed by 0.01 e in the median, and by about 0.3 e at most, in perchlorates, where our DFT code's match a calculation with all the electrons."}, "notes": ["Sites are numbered by element in the order of the structure's list, and are given only where an element's atoms differ by 0.05 e or more.", "A Bader charge is not an oxidation state: in a salt it's usually smaller, and in an alloy it also counts how the atoms share the space.", "Our own script averages the atoms' charges, and gives any maximum of the density on a bond between two like atoms of a non-metal or metalloid to those atoms.", "Electrons between the atoms, as in an electride, count as an atom's unless the density has a maximum there."], "structure": {"cell": {"a": 4.608, "c": 11.396}, "sites": [["Sc", "2d", "1/3", "2/3", 0.1607], ["Mg", "1a", 0, 0, 0], ["Mg", "1b", 0, 0, 0.5], ["Mg", "2d", "1/3", "2/3", 0.6667], ["Zn", "2c", 0, 0, 0.2508], ["Zn", "2d", "1/3", "2/3", 0.4114], ["Zn", "2d", "1/3", "2/3", 0.915]], "relaxed_in": "r²SCAN", "starting_structure": "a calculated one from the Alexandria database"}, "values": {"mean_charges_e": {"Sc": 1.4, "Mg": 1.54, "Zn": -1.49}, "charges_of_unlike_sites_e": {"Zn1": -1.39, "Zn2": -1.57, "Zn3": -1.5}, "mean_basin_volumes_Å3": {"Sc": 12.2, "Mg": 6.3, "Zn": 26.6}}, "ground_state": {"method": "r²SCAN", "program": "our DFT code", "energy_above_hull_meV_per_atom": 23, "magnetic_order": "none"}, "run_times": {"this_property": ["Our DFT code, r²SCAN single point with Bader charges (12 atoms, 605 k-points): 9 s on 16 vCPUs (AMD EPYC)."]}}